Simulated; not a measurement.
{"formula": "Mo2MnB2", "space_group": "P4/mbm", "property": "electric field gradients and quadrupole couplings", "method": {"name": "r²SCAN", "program": "dft", "known_error": "In our tests on 74 crystals, none a known magnet or with a U, 83 quadrupole couplings lay typically 10% from the measured ones, but small ones can be far off, and in four salts with nearly degenerate d orbitals Fe's Mössbauer splittings were mostly 1.6 to 3 times too large."}, "notes": ["The gradients are for atoms at rest. Vzz is the tensor's principal value of largest size. A coupling is the size of eQVzz/h, for the isotope's tabulated quadrupole moment Q (Stone, IAEA, INDC(NDS)-0833, 2021).", "The remaining notes are on the crystal's structure and ground state.", "r²SCAN can give a metal moments that are too large, or that the real one lacks, and can choose the wrong order."], "caution": "Some of these results are doubtful; see the notes after them.", "values": {"sites": {"Mo": {"Vzz_1e21_V_per_m2": 1.37, "asymmetry": 0.6, "isotope": "95Mo", "quadrupole_coupling_size_MHz": 0.73, "highest_NQR_line_MHz": 0.207}, "Mn": {"Vzz_1e21_V_per_m2": -2.23, "asymmetry": 0.44, "isotope": "55Mn", "quadrupole_coupling_size_MHz": 17.8, "highest_NQR_line_MHz": 5.15}, "B": {"Vzz_1e21_V_per_m2": -0.21, "asymmetry": 0.22, "Vzz_axis": "along c", "isotope": "11B", "quadrupole_coupling_size_MHz": 0.201, "highest_NQR_line_MHz": 0.101}}}, "structure": {"cell": {"a": 5.81, "c": 3.158}, "sites": [["Mo", "4g", 0.1775, 0.6775, 0], ["Mn", "2b", 0, 0, 0.5], ["B", "4h", 0.3878, 0.8878, 0.5]], "relaxed_in": "r²SCAN", "starting_structure": "a calculated one from the Materials Project"}, "ground_state": {"method": "r²SCAN", "program": "dft", "energy_above_hull_meV_per_atom": 0, "magnetic_order": "antiferromagnetic"}, "notes_on_the_results": {"notes": ["By Löwdin's projections, B's p orbital along the axis of Vzz holds 0.91 electrons, and the two across it 0.89 each on average. These counts move charge from anions to cations, so they compare only between sites with like neighbours, and to about 0.03 electron. So small an imbalance says little about the gradient.", "At Mo and Mn, a coarser mesh of k-points may change the gradient by up to a quarter, or by 0.04 × 10²¹ V/m² where it is small.", "The gradients are those of the magnetic state, whose order, uneven filling of the orbitals or slight distortion can give a site a gradient or an asymmetry that the structure's symmetry forbids. Where it makes a site's atoms differ, the largest is given. Vzz runs from −1.19 to +1.37 at Mo. An NQR line leaves out the hyperfine field of that order, which would split it.", "The remaining notes are on the crystal's structure and ground state.", "Learned potentials relaxed some other structures of this formula and put them higher, and DFT didn't calculate them, so one may still be lower.", "In its magnetic order, a distortion strains the crystal by up to 0.2%, which is averaged out in the structure that is given."]}, "run_times": {"this_property": ["r²SCAN single point with electric field gradients, 2 runs (20 atoms, spin-polarised): 14 s (400 k-points) and 55 s (864 k-points) on 16 vCPUs.", "r²SCAN single point (20 atoms, 400 k-points, spin-polarised): 43 s on 16 vCPUs (Intel Xeon).", "Together these used 30 vCPU-minutes."]}}